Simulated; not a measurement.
{"formula": "Au3GaSn", "space_group": "P2_1/m", "property": "Bader charges", "method": {"name": "r²SCAN, with Bader's analysis of the density", "program": "our DFT code", "known_error": "In our tests on over 100 crystals, our DFT code's and VASP's mean charges of an element differed by 0.01 e in the median, and by about 0.3 e at most, in perchlorates, where our DFT code's match a calculation with all the electrons."}, "notes": ["Sites are numbered by element in the order of the structure's list, and are given only where an element's atoms differ by 0.05 e or more.", "A Bader charge is not an oxidation state: in a salt it's usually smaller, and in an alloy it also counts how the atoms share the space.", "Our own script averages the atoms' charges, and gives any maximum of the density on a bond between two like atoms of a non-metal or metalloid to those atoms.", "Electrons between the atoms, as in an electride, count as an atom's unless the density has a maximum there.", "The values leave out spin–orbit coupling."], "structure": {"cell": {"a": 5.566, "b": 4.145, "c": 8.809, "beta": 94.43}, "sites": [["Au", "2e", 0.0339, 0.25, 0.2191], ["Au", "2e", 0.1858, 0.25, 0.5476], ["Au", "2e", 0.7061, 0.25, 0.9641], ["Ga", "2e", 0.2558, 0.25, 0.8506], ["Sn", "2e", 0.6666, 0.25, 0.6454]], "relaxed_in": "r²SCAN", "starting_structure": "a calculated one from the Alexandria database"}, "values": {"mean_charges_e": {"Au": -0.49, "Ga": 0.7, "Sn": 0.77}, "charges_of_unlike_sites_e": {"Au1": -0.46, "Au2": -0.54, "Au3": -0.47}, "mean_basin_volumes_Å3": {"Au": 22.4, "Ga": 14.0, "Sn": 20.1}}, "ground_state": {"method": "r²SCAN", "program": "our DFT code", "energy_above_hull_meV_per_atom": 44, "magnetic_order": "none"}, "run_times": {"this_property": ["Our DFT code, r²SCAN single point with Bader charges (10 atoms, 420 k-points): 10 s on 16 vCPUs (AMD EPYC)."]}}